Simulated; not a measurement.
{"formula": "Zr3Au2Al", "space_group": "P4/mmm", "property": "relaxed structure and formation energy", "method": {"name": "r²SCAN", "program": "our DFT code", "known_error": "On alloys and other crystals with few anions or none in our tests, it missed measured formation enthalpies by 0.05 eV per atom and volumes by 1.5% on average. Its competing phases and elements may have used any of our builds. Put on one zero, their energies agreed within 0.13 meV per atom in nine of ten, but about one magnetic run in fifty ended in another state."}, "notes": ["A learned potential took the relaxation's first steps, and DFT finished it. No distortion of lower symmetry was looked for, except any that an order of spins or orbitals brings, so the crystal may be unstable against one.", "The values with spin–orbit coupling rest on a further run, with no atom moved. All the others leave it out. In our tests on six compounds, our DFT code and VASP differed by 0.01 eV per atom on average in the coupling's effect on the formation energy.", "The hull is built from a list of measured and predicted phases of these elements, in the same method. Most of those were relaxed by a learned potential and then loosely by DFT, which in a few left the potential's cell as it was.", "In our tests the cohesive energies of 22 transition metals missed by 0.4 eV per atom on average, and a compound carries its elements' errors in proportion.", "The states at the Fermi level are averaged over about 0.1 eV.", "A label such as Zr1 counts that element's sites, in the structure's order.", "The formation energy is relative to ω-Zr (lower in r²SCAN than its usual form), fcc Au and fcc Al."], "values": {"formation_energy_eV_per_atom": -0.53, "energy_above_hull_meV_per_atom": 61, "cohesive_energy_eV_per_atom": 5.11, "band_gap_eV": 0.0, "states_at_fermi_level_per_eV_per_atom": 0.76, "unenhanced_sommerfeld_coefficient_mJ_per_K2_per_mol_of_atoms": 1.78, "density_g_per_cm3": 9.94, "volume_Å3_per_atom": 19.33, "magnetic_order": "none", "formation_energy_with_spin_orbit_eV_per_atom": -0.551, "band_gap_with_spin_orbit_eV": 0.0, "states_at_fermi_level_with_spin_orbit_per_eV_per_atom": 0.77, "dimensions_of_bonding": 3, "is_polar": false, "nearest_neighbours_Å": {"Zr–Al": 2.97, "Zr–Au": 2.98}, "neighbours": {"Zr1": "8 Au at 2.98 Å and 4 Zr at 3.06 Å [cuboctahedron]", "Zr2": "4 Al at 2.97 Å, 4 Au at 3.01 Å and 4 Zr at 3.06 Å [cuboctahedron]", "Au": "8 Zr (4 at 2.98 and 4 at 3.01 Å) and 4 Au at 3.06 Å [cuboctahedron]", "Al": "8 Zr at 2.97 Å and 4 Al at 3.06 Å [cuboctahedron]"}, "lowest_mixture_of_other_formulas": [{"formula": "ZrAu", "space_group": "P4/nmm", "share_of_atoms": 0.524, "formation_energy_eV_per_atom": -0.599, "structure_is_by_analogy": true}, {"formula": "Zr4AuAl2", "space_group": "Cmmm", "share_of_atoms": 0.333, "formation_energy_eV_per_atom": -0.539, "structure_is_from": "our own calculations"}, {"formula": "Zr2AuAl3", "space_group": "R-3m", "share_of_atoms": 0.143, "formation_energy_eV_per_atom": -0.683, "structure_is_by_analogy": true}], "energy_above_that_mixture_meV_per_atom": 61}, "structure": {"cell": {"a": 3.064, "c": 12.354}, "sites": [["Zr", "1a", 0, 0, 0], ["Zr", "2g", 0, 0, 0.3351], ["Au", "2h", 0.5, 0.5, 0.1662], ["Al", "1d", 0.5, 0.5, 0.5]], "relaxed_in": "r²SCAN", "before_relaxation": {"source": "a calculated one from the Alexandria database", "space_group": "P4/mmm", "cell": {"a": 3.11, "c": 12.214}, "sites": [["Zr", "1a", 0, 0, 0], ["Zr", "2g", 0, 0, 0.3356], ["Au", "2h", 0.5, 0.5, 0.1665], ["Al", "1d", 0.5, 0.5, 0.5]]}}, "notes_on_the_results": {"notes": ["Another structure of this formula, one from the Materials Project in space group Fd-3m, lies 9 meV per atom above the crystal.", "Weak moments appear on a coarse mesh of k-points, but not on the finest."]}, "run_times": {"relaxation_and_ground_state": ["The learned potential PET-MAD, first guess at the structure, which DFT may not use (6 atoms): 9 s on 4 vCPUs (AMD EPYC).", "Our DFT code, r²SCAN single point, 19 runs: from 5 s (6 atoms, 256 k-points, light settings) to 41 s (6 atoms, 768 k-points, spin-polarised) on 4 vCPUs (AMD EPYC), summing to 6.1 min.", "Our DFT code, r²SCAN relaxation, 3 runs (6 atoms): from 11 s (768 k-points, 4 steps) to 17 s (324 k-points, spin-polarised, 6 steps) on 16 vCPUs (AMD EPYC), summing to 40 s.", "Our DFT code, r²SCAN single point with band energies (6 atoms, 392 k-points, bands at 196 k-points): 19 s on 4 vCPUs (AMD EPYC).", "Our DFT code, r²SCAN single point with density of states (6 atoms, 200 k-points, 1,600-point k-mesh for the density of states): 17 s on 4 vCPUs (AMD EPYC).", "Our DFT code, r²SCAN+SOC single point with density of states (6 atoms, 200 k-points, 1,600-point k-mesh for the density of states): 14 s on 16 vCPUs (AMD EPYC).", "Together these used 42 vCPU-minutes."]}}